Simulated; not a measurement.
{"formula": "NiCu3", "space_group": "R-3m", "property": "phonon-limited electrical resistivity", "method": {"name": "An attempt at harmonic phonons and their coupling to each spin's electrons by linear response in PBEsol, without spin–orbit coupling", "program": "dft", "known_error": "It leaves out magnons and disorder of the spins, and in our tests it gave 0.24 to 0.79 times the measured resistivities of seven magnets that are ordered at 300 K, and Fe's current a polarisation of 21%, against 77% measured in a film (arXiv:2412.20531)."}, "notes": ["It's in PBEsol since we don't run r²SCAN's linear response on magnets."], "caution": "The crystal's structure or ground state is in some doubt; see the notes after the results.", "values": {"resistivity_300K_microohm_cm": null}, "structure": {"cell": {"a": 2.503, "c": 24.64}, "sites": [["Ni", "3a", 0, 0, 0], ["Cu", "3b", 0, 0, 0.5], ["Cu", "6c", 0, 0, 0.251]], "relaxed_in": "r²SCAN", "starting_structure": "a calculated one from the Alexandria database"}, "ground_state": {"method": "r²SCAN", "program": "dft", "energy_above_hull_meV_per_atom": 16, "magnetic_order": "ferromagnetic", "kind_of_order_is_decided_in_this_method": false}, "notes_on_the_results": {"notes": ["No value is given. PBEsol loses its moments, so the response would be of another state than the ground state's. Either state may be the real one.", "The remaining notes are on the crystal's structure and ground state.", "The magnetic order is undecided, since the lowest states are too close to rank with confidence. DFT often gives a metal weak moments that the real one lacks, so this one's may not be real."]}, "run_times": {"this_property": ["PBEsol single point (4 atoms, 256 k-points, spin-polarised): 5 s on 4 vCPUs (AMD EPYC).", "PBEsol relaxation (4 atoms, 1,024 k-points, 6 steps): 11 s on 4 vCPUs (AMD EPYC).", "PBEsol relaxation, 2 runs (4 atoms, 5,488 k-points): 12 s (6 steps) and 19 s (spin-polarised, 2 steps) on 16 vCPUs (AMD EPYC).", "Together these used 9.3 vCPU-minutes."]}}